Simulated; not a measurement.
{"formula": "BiCu3S3", "space_group": "P2_12_12_1", "property": "the optical frequencies, with the atoms that move in each", "method": {"name": "lattice dynamics at Γ, starting from the crystal as relaxed in PBE+D3", "program": "our DFT code", "run_in": "PBE+D3", "as_run": ["Our DFT code calculated the vibrations at Γ by perturbation theory in PBE+D3, for the relaxed crystal."], "in_general": "The harmonic frequencies at the zone centre of the primitive cell are calculated in the ground state's own method and magnetic order, for a metal or an insulator. They leave out the longitudinal shift, anharmonicity and the rest of the zone, so they can't show that a crystal is stable. Against 15 or more crystals' measurements, r²SCAN's and HSE06's highest frequency was typically 2 or 3% off, more if soft. Our DFT code gives the force constants, or VASP the forces on displaced atoms, from which our own scripts take them. The scripts impose the crystal's symmetry and the acoustic sum rule, and find the modes."}, "notes": ["Our DFT code calculated the vibrations at Γ by perturbation theory in PBE+D3, for the relaxed crystal."], "values": {"lowest_optical_vibration_at_Γ_in_cm⁻¹": 27, "highest_vibration_at_Γ_without_the_longitudinal_shift_in_cm⁻¹": 362}, "structure": {"cell": {"a": 6.271, "b": 7.466, "c": 10.482}, "sites": [["Bi", "4a", 0.1027, 0.1444, 0.2615], ["Cu", "4a", -0.0133, 0.5555, 0.552], ["Cu", "4a", 0.0078, 0.2149, 0.6084], ["Cu", "4a", 0.1034, 0.3886, 0.9205], ["S", "4a", 0.1205, 0.8128, 0.4259], ["S", "4a", 0.1338, 0.8286, 0.0737], ["S", "4a", 0.1565, 0.5445, 0.741]], "relaxed_in": "PBE+D3", "starting_structure": "a measured one from the Crystallography Open Database"}, "notes_on_the_results": {"notes": ["Optical vibrations at Γ in cm⁻¹, each with the element that has the largest share of its kinetic energy: 27 (80% Bi), 35 (49% Bi), 36 (48% Bi), 38 (69% Cu), 44 (70% Cu), 45 (52% Bi), 46 (75% Cu), 47 (64% Bi), 50 (54% Bi), 51 (60% Bi), 53 (84% Cu), 53 (68% Bi), 55 (74% Cu), 57 (89% Cu), 59 (54% Cu), 67 (82% Cu), 69 (85% Cu), 70 (86% Cu), 72 (61% Cu), 73 (69% Cu), 75 (76% Cu), 77 (43% Cu), 79 (65% Cu), 82 (68% Bi), 87 (66% Cu), 93 (42% Cu), 95 (71% Cu), 99 (70% Cu), 100 (74% Cu), 101 (63% Cu), 105 (69% Cu), 114 (90% Cu), 114 (66% Cu), 115 (71% Cu), 123 (89% Cu), 134 (69% Cu), 136 (68% Cu), 137 (68% Cu), 141 (67% Cu), 141 (73% Cu), 142 (75% Cu), 150 (57% Cu), 151 (63% Cu), 154 (87% Cu), 158 (77% Cu), 179 (65% S), 182 (77% S), 209 (90% S), 210 (83% S), 211 (78% S), 216 (81% S), 222 (87% S), 222 (81% S), 233 (64% S), 235 (70% S), 237 (69% S), 242 (73% S), 243 (81% S), 247 (83% S), 248 (85% S), 249 (63% S), 252 (92% S), 253 (81% S), 253 (68% S), 270 (85% S), 281 (91% S), 282 (87% S), 299 (93% S), 305 (92% S), 313 (82% S), 316 (86% S), 325 (82% S), 325 (90% S), 326 (86% S), 327 (84% S), 343 (94% S), 343 (94% S), 350 (75% S), 355 (77% S), 355 (76% S), 362 (76% S). In a polar crystal these are the transverse frequencies.", "Each element's frequency in cm⁻¹, if one of its atoms moved in every primitive cell, all in step, with the other atoms held, as a root mean square over sites and directions: Bi 80, Cu 145 and S 256. The root mean square of all the frequencies at Γ, with the three acoustic ones as zero, is 195 cm⁻¹."]}, "run_times": {"this_calculation": ["Our DFT code, PBE+D3 DFPT Γ-point phonons with their ground state (28 atoms, 90 k-points): 54 min on 16 vCPUs (AMD EPYC).", "Our DFT code, PBE+D3 DFPT Γ-point phonons with their ground state (28 atoms, 320 k-points): 2.0 h on 32 vCPUs (AMD EPYC).", "Together these used 79 vCPU-hours."]}}